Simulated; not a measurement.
{"step": "CH2CCH2* → CH2CCH* + H*", "face": "Pt(111)", "about": "Part of a network of reactions for the thermal atomic layer deposition of Pt on itself. The slab was cut from the crystal at rev-vdW-DF2's lattice (a = 3.954 Å), and is 6.8 Å thick, with its lowest 50% of atoms held. In rev-vdW-DF2's tests of this slab with Cl, CO and an adatom, a finer k-mesh than the energies' moved an energy of adsorption by up to 0.02 eV (1.5%), a wider cell (where the site was the same) by 0.03 eV (1.7%), and more held layers by 0.04 eV (2.7%), where the percentages are of those energies' mean size.", "method": "Plane-wave PAW DFT in our DFT code. rev-vdW-DF2 made the structures and vibrations, from starts that learned potentials proposed, and r²SCAN+rVV10, optB88-vdW and RPBE are single points on those structures. optB88-vdW is close kin to rev-vdW-DF2, so their agreement shows little, and RPBE has no dispersion, so it binds large fragments too weakly. A star marks what is adsorbed. Each fragment is alone in its cell on a clean face, where a film that grows is crowded and rough. Energies are electronic, with no zero-point energy unless they say so. The slab is Pt76, with its lowest 38 atoms held, in a cell of 1.29 nm² by 22.5 Å, with a dipole correction. Its k-mesh is 2×2 shifted for structures and 3×3 shifted for energies, which are extrapolated from a Gaussian smearing of 0.2 eV. Each energy had a search for lower electronic states. rev-vdW-DF2's also tested for a magnet, and the other methods have spin only where it found one. Wavenumbers are with the slab held still, so by the reduced mass the stretch of a bond to one of its atoms is too low, by up to about half where that atom is much the lighter. Reactants and products are each at their lowest found, and apart, from runs that aren't among those timed here. Free molecules and solids were relaxed in rev-vdW-DF2 too, in cells and meshes of their own, and each method has one cutoff for them and the slab. Atoms count as bonded within 1.22 times the sum of their covalent radii plus 0.1 Å, and hollows of different stacking aren't told apart.", "search": "The learned potential PET-MAD began 18 scans and 40 guesses with the bonds half made, and refined the lowest, which it also tried at 24 other places. Another learned potential climbed from 32 copies of the lowest tops. DFT tried 2 of the lowest paths, and a lower one may exist. Moves between sites and conformers are taken to be faster than the step. One calculator jumped between all these structures, which is the likely cause of any warning on its trajectory's energy.", "known_errors": ["Against 15 barriers of small molecules on Ru, Rh, Ir and NiAl, derived from measurements (three are those of functionals that match molecular beams, one of them RPBE), the mean absolute error was 0.41 eV (46% of the mean size) in rev-vdW-DF2, 0.50 (55%) in r²SCAN+rVV10, 0.35 (39%) in optB88-vdW and 0.16 (18%) in RPBE. On average rev-vdW-DF2 put the 7 from the gas 0.56 eV (77%) too low, the 5 splittings on the surface 0.29 eV (31%) too low and the 3 recombinations 0.28 eV (22%) too high. In rev-vdW-DF2, 29 differences between them of over 0.2 eV (0.87 on average) were 58% off, and 86% had the right sign. So rev-vdW-DF2 missed our pass mark (0.2 eV and 25%, with differences under 50% off and 85% right in sign). RPBE met it. Trends between faces are barely tested. No measured case had a halogen, a precursor or a large ligand, or was on Mo or a silicide.", "A random 162 steps were searched again on PET-MAD alone, about three times as hard and from another seed. In rev-vdW-DF2 its top was over 0.1 eV lower (about 14% of a typical barrier) in 24, and that much higher in 11. Only 10 of the lower ones were converged saddles that lead to the products, and those were at most 0.5 eV lower.", "As a test of the program alone, VASP made r²SCAN+rVV10 single points on the same structures for 1099 steps of smaller fragments without spin. Its barriers differed from our DFT code's by a mean 0.004 eV (0.6% of their mean size), and by at most 0.03."], "outcome": "The top is a saddle that was converged on DFT's forces, with a negative curvature along its mode. DFT relaxations from its two sides gave the structures before and after it. Those could stop at 0.05 eV/Å, so either may be a shelf and no true minimum.", "top_above_the_reactants_eV": {"rev-vdW-DF2": 0.76, "r²SCAN+rVV10": 0.74, "optB88-vdW": 0.87, "RPBE": 0.85, "range": "0.13 eV, 16% of their mean size (0.13 eV without RPBE)"}, "top_above_the_free_molecule_eV": {"rev-vdW-DF2": -1.66, "r²SCAN+rVV10": -2.12, "optB88-vdW": -1.41, "RPBE": -0.44, "range": "1.68 eV, 119% of their mean size (0.71 eV without RPBE)", "signs": "agree"}, "reaction_energy_eV": {"rev-vdW-DF2": 0.01, "r²SCAN+rVV10": -0.07, "optB88-vdW": 0.12, "RPBE": 0.11, "range": "0.19 eV, of values near zero (0.19 eV without RPBE)", "signs": "differ"}, "rates": {"about": "By transition-state theory, at kT/h over the highest in free energy of the top and the two sides, with no tunnelling, diffusion or count of equivalent paths. Where two fragments meet, a constant is per site, and is to be multiplied by both coverages. The adsorbate's atoms vibrate harmonically on a rigid slab, with imaginary modes and those under 50 cm⁻¹ raised to that, which understates the entropy of what is loosely bound.", "°C": [200, 300, 400], "forward": {"rev-vdW-DF2_zero_point_change_to_the_top_eV": -0.15, "rev-vdW-DF2_prefactor_over_the_top_at_300_°C_per_s": "5.3e+12", "log10_rate_constant_per_s": {"rev-vdW-DF2": [6.2, 7.4, 8.2], "r²SCAN+rVV10": [6.4, 7.5, 8.4], "optB88-vdW": [5.0, 6.4, 7.4], "RPBE": [5.1, 6.5, 7.5], "range": [1.4, 1.1, 1.0], "range_without_RPBE": [1.4, 1.1, 1.0]}}, "backward": {"rev-vdW-DF2_zero_point_change_to_the_top_eV": 0.02, "rev-vdW-DF2_prefactor_over_the_top_at_300_°C_per_s": "9.7e+12", "log10_rate_constant_per_s": {"rev-vdW-DF2": [4.7, 6.2, 7.2], "r²SCAN+rVV10": [4.1, 5.6, 6.8], "optB88-vdW": [4.8, 6.3, 7.3], "RPBE": [4.8, 6.2, 7.3], "range": [0.7, 0.7, 0.5], "range_without_RPBE": [0.7, 0.7, 0.5]}}, "from_the_gas": {"about": "Of an ideal gas that is trapped at every collision, and then either leaves or takes this step, on 15 sites a nm².", "collisions_per_site_and_s_at_10_Pa": [13000.0, 12000.0, 11000.0], "log10_chance_per_collision": {"rev-vdW-DF2": [0.0, 0.0, 0.0], "r²SCAN+rVV10": [0.0, 0.0, 0.0], "optB88-vdW": [0.0, 0.0, 0.0], "RPBE": [-0.2, -0.8, -1.3], "range": [0.2, 0.8, 1.3], "range_without_RPBE": [0.0, 0.0, 0.0]}}}, "in_rev-vdW-DF2": {"apart": {"CH2CCH2*": "C to 1 Pt (×2); C to 2 Pt", "CH2CCH*": "C to 2 Pt (×2); C to 1 Pt", "H*": "H to 3 Pt"}, "along_the_path": {"before": {"eV_against_the_top_on_the_structures_mesh": -0.76, "parting_C1–H2_Å": 1.09, "bonded": "C to 1 Pt (×2); C to 2 Pt"}, "top": {"eV_against_the_top_on_the_structures_mesh": 0.0, "parting_C1–H2_Å": 1.51, "bonded": "C to 2 Pt (×2); H to 1 Pt; C to 1 Pt"}, "after": {"eV_against_the_top_on_the_structures_mesh": -0.65, "parting_C1–H2_Å": 3.08, "bonded": "C to 2 Pt (×2); H to 2 Pt; C to 1 Pt"}}, "at_the_top": {"bonds_to_the_slab_Å": {"C1–Pt(s)": [2.12, 2.18], "H2–Pt(s)": [1.64], "C4–Pt(s)": [1.99, 2.3], "C5–Pt(s)": [2.12]}, "own_bonds_Å": {"C1–H3": 1.09, "C1–C4": 1.42, "C4–C5": 1.46, "C5–H6": 1.1, "C5–H7": 1.1}, "bader_charge_e": -0.01, "bader_charges_e": {"C1": -0.15, "H2": 0.07, "H3": 0.1, "C4": -0.12, "C5": -0.03, "H6": 0.07, "H7": 0.05}, "work_function_eV": {"clean": 5.95, "with_it": 5.27}, "d_band_centre_of_the_bonded_atoms_when_clean_eV": -2.18, "largest_move_of_a_slab_atom_Å": 0.2, "wavenumbers_cm-1": "839i 184 257 307 360 462 477 540 592 715 868 935 983 1044 1104 1284 1393 1912 2968 3039 3045", "structure_Å": "C1 0.00 0.00 1.68; H2 1.23 0.87 1.81; H3 -0.53 0.43 2.54; C4 0.25 -1.39 1.52; C5 -0.39 -2.58 2.08; H6 0.29 -3.30 2.55; H7 -1.31 -2.40 2.66; Pt(s) 1.14 1.12 0.19; Pt(s) -1.23 -0.47 0.02; Pt(s) 1.56 -1.70 0.04; Pt(s) -0.85 -3.37 0.16"}}, "notes": ["No barrier was sought between the gas and its adsorbed state."], "run_times": ["a search for a fragment's poses with the learned potential PET-MAD (83 atoms): 475 s on 16 vCPUs (AMD EPYC).", "a search for a step's saddles with the learned potential PET-MAD (83 atoms): 396 s on 16 vCPUs (Intel Xeon).", "rev-vdW-DF2 search for a saddle and its ends in our DFT code, with the learned potential PET-MAD choosing the steps (83 atoms): 878 s on 16 vCPUs (AMD EPYC).", "rev-vdW-DF2 relaxation of a slab in our DFT code (76 atoms): 85 s on 16 vCPUs (Intel Xeon).", "rev-vdW-DF2 single point on a slab in our DFT code, with a search for lower electronic states, 3 runs (76 to 83 atoms): 46 to 661 s each on 16 vCPUs (AMD EPYC, Intel Xeon).", "r²SCAN+rVV10 single point on a slab in our DFT code, with a search for lower electronic states, 2 runs (76 to 83 atoms): 208 to 227 s each on 16 vCPUs (AMD EPYC).", "optB88-vdW single point on a slab in our DFT code, with a search for lower electronic states, 2 runs (76 to 83 atoms): 71 to 642 s each on 16 vCPUs (AMD EPYC, Intel Xeon).", "RPBE single point on a slab in our DFT code, with a search for lower electronic states, 2 runs (76 to 83 atoms): 78 to 100 s each on 16 vCPUs (AMD EPYC, Intel Xeon).", "searches for saddles and their ends with a learned potential, and not DFT (83 atoms): 18 s on one shared H100.", "rev-vdW-DF2 force constants of an adsorbate by finite differences in our DFT code, 2 runs (83 atoms): 941 to 1,118 s each on 16 vCPUs (AMD EPYC, Intel Xeon)."]}